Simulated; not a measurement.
{"material": "MgPd on c-BN(110)", "family": "contacts to nitride semiconductors", "design": {"semiconductor": "c-BN", "face": "(110)", "contact": "MgPd"}, "name": "MgPd on c-BN(110)", "semiconductor": "c-BN", "semiconductor_face": "(110)", "contact": "MgPd", "contact_structure": "relaxed from COD 1538006", "contact_space_group": "Pm-3m", "spin": "none, so any magnetic order is left out", "terminating_element": null, "segregated_element": null, "method": "Periodic cells of alternating semiconductor and contact, each with two interfaces and its own orientation of the contact, which takes the strain. The learned potential PET-MAD chose each cell's endings and arrangement. Our DFT code then relaxed all but the semiconductor's middle in r²SCAN (PAW, 480 eV). A barrier joins r²SCAN's Fermi level to the bulk's HSE06 band edges through the electrostatic potential in that middle, with spin–orbit coupling in the valence edge. It and the interface energy are means of the cell's two interfaces. The interface energy is against the bulk semiconductor and the strained contact, whose strain energy is the learned potential's, at the chemical potentials given, which are in the middle of any range that is left free, and against the pure element for any added atoms. That with no reservoir has each cell at the potentials that favour it least, of those that the two crystals allow. A relaxation has settled once its forces are under 0.12 eV/Å and the next step promises under 0.03 eV, or once they are under 0.35 eV/Å and two steps have gained under 0.03 eV.", "check_against_measurements": {"summary": "This method failed its comparison with measurements on such contacts. Against published electron barriers of 13 contacts on GaN and AlN, it was 1.16 eV off (root mean square), though studies of n-type and p-type layers differ by more than that among themselves. Within one study, the difference between two contacts was 1.00 eV off, which is worse than the 0.42 eV of predicting none. AlGaN₂, BN, most compounds and interface energies are unchecked. That comparison came before the search was made to favour stoichiometric faces, and a rerun of most of its cases was still worse than predicting none. The calculated gaps of GaN and AlN are 3.15 and 5.61 eV, against a measured 3.43 (Liu et al., MRS Proceedings) and 6.02 (Physical Review B 82, 075208, 2010). So these values are this method's, and aren't known to be a real contact's.", "properties": {}}, "notes": ["with one cell, the barrier is that of the arrangement found, and another search could give a different one", "every interface is clean and at 0 K; the search lets the outer 3 to 4 Å of each crystal mix, which for a reactive metal can take up most or all of the contact, as that may be only 11 Å thick", "the search is short and can miss the lowest arrangement, and the barriers have no image lowering or band bending", "the k-mesh is shifted to leave out the zone's centre, so states at a band's very edge aren't sampled; a negative barrier means that the Fermi level lies in the band, and its size is rough", "VASP supplied the band edges' small steps from the k-mesh to the true extrema, and the spin–orbit shift", "in choosing the cells, any more or less N than a stoichiometric face has was priced at whichever end of the semiconductor's range of chemical potentials favours it least"], "electron_barrier_eV": 2.52, "hole_barrier_eV": 3.26, "hse06_band_gap_eV": 5.78, "interface_energy_J_per_m2": 3.43, "interface_energy_with_no_reservoir_J_per_m2": 3.43, "values_are": "means over the cells", "cells_without_a_result": 0, "barrier_standard_error_eV": 0.27, "barrier_standard_error_is": "from the 0.27 eV by which such a contact's cells usually scatter", "chemical_potentials_against_the_elements_eV": {"B": -1.32, "N": -1.32, "Mg": -0.72, "Pd": -0.72}, "cells": [{"contact_face": "(110)", "contact_strains_percent": [-0.8, -0.8], "area_angstrom2": 27.7, "formula": "B48Mg12N48Pd12", "electron_barrier_eV": 2.52, "hole_barrier_eV": 3.26, "interface_energy_J_per_m2": 3.43, "k_mesh": [6, 4, 1], "largest_force_eV_per_angstrom": 0.186, "relaxation_settled": true, "thickest_mixed_layer_angstrom": 0.0, "contact_atoms": 24, "contact_atoms_over_3.6_angstrom_from_the_semiconductors": 16, "structure_from_the_learned_potential": {"lattice_angstrom": [[2.555, 3.613, 0.0], [-5.11, 3.613, 0.0], [-0.019, -0.002, 34.474]], "species": ["Mg", "Mg", "Pd", "Pd", "Mg", "Pd", "Pd", "Mg", "N", "N", "N", "B", "B", "B", "N", "N", "N", "B", "B", "B", "N", "N", "N", "B", "B", "B", "N", "N", "B", "B", "N", "B", "B", "N", "B", "N", "N", "B", "N", "N", "N", "B", "B", "B", "N", "N", "N", "B", "B", "B", "N", "N", "N", "B", "B", "B", "N", "N", "N", "B", "B", "B", "N", "N", "N", "B", "B", "B", "N", "N", "N", "B", "B", "B", "B", "B", "B", "N", "N", "N", "B", "N", "B", "N", "B", "N", "B", "B", "B", "N", "N", "N", "B", "B", "B", "N", "N", "N", "B", "B", "B", "N", "N", "N", "Mg", "Pd", "Pd", "Mg", "Pd", "Pd", "Mg", "Mg", "Mg", "Mg", "Pd", "Pd", "Mg", "Mg", "Pd", "Pd"], "cartesian_positions_angstrom": [[1.328, 3.05, -13.909], [-1.212, 4.849, -13.871], [-1.245, 2.124, -13.851], [-3.751, 3.971, -13.848], [0.052, 1.246, -11.691], [-2.549, 5.708, -11.691], [0.142, 4.007, -11.645], [-2.488, 3.091, -11.616], [0.002, 2.609, -9.618], [-2.542, 2.655, -9.546], [-2.528, 6.271, -9.528], [1.311, 1.945, -9.39], [-1.284, 1.904, -9.392], [-1.264, 5.542, -9.388], [-1.258, 4.474, -8.329], [-3.816, 4.49, -8.322], [1.278, 4.471, -8.318], [-2.537, 3.612, -8.285], [0.005, 3.59, -8.3], [0.015, 0.006, -8.289], [-2.546, 2.701, -7.022], [0.004, 2.689, -7.028], [-2.541, 6.313, -7.021], [-1.264, 5.414, -6.985], [1.292, 1.802, -6.983], [-1.277, 1.795, -6.982], [-1.27, 4.505, -5.751], [-3.827, 4.507, -5.745], [0.006, -0.002, -5.728], [-2.548, 3.609, -5.725], [1.279, 4.504, -5.743], [0.004, 3.604, -5.726], [-1.274, 5.419, -4.46], [-2.555, 6.319, -4.472], [1.276, 1.807, -4.459], [-2.554, 2.707, -4.466], [-0.002, 2.704, -4.468], [-1.278, 1.806, -4.455], [-1.278, 4.517, -3.194], [-3.832, 4.517, -3.194], [-1.278, 0.903, -3.194], [-2.555, 3.613, -3.194], [-5.11, 3.613, -3.194], [0.0, 3.613, -3.194], [-2.555, 2.71, -1.916], [-2.555, 6.323, -1.916], [0.0, 2.71, -1.916], [-1.278, 5.42, -1.916], [1.278, 1.807, -1.916], [-1.278, 1.807, -1.916], [-1.278, 4.517, -0.639], [-3.832, 4.517, -0.639], [-1.278, 0.903, -0.639], [-2.555, 3.613, -0.639], [0.0, 0.0, -0.639], [0.0, 3.613, -0.639], [-2.555, 2.71, 0.639], [-2.555, 6.323, 0.639], [0.0, 2.71, 0.639], [-1.278, 5.42, 0.639], [-3.832, 5.42, 0.639], [-1.278, 1.807, 0.639], [-1.278, 4.517, 1.916], [-3.832, 4.517, 1.916], [-1.278, 0.903, 1.916], [-2.555, 3.613, 1.916], [-5.11, 3.613, 1.916], [0.0, 3.613, 1.916], [-2.555, 2.71, 3.194], [-2.555, 6.323, 3.194], [0.0, 2.71, 3.194], [-1.278, 5.42, 3.194], [1.278, 1.807, 3.194], [-1.278, 1.807, 3.194], [0.002, 0.003, 4.46], [-2.553, 3.614, 4.458], [-0.001, 3.615, 4.457], [-3.83, 4.517, 4.469], [-1.278, 4.517, 4.468], [-1.279, 0.903, 4.471], [1.276, 1.804, 5.73], [-2.56, 6.317, 5.746], [-1.28, 5.42, 5.725], [-0.007, 2.698, 5.742], [-1.281, 1.799, 5.733], [-2.554, 2.7, 5.744], [-0.01, 3.599, 6.986], [-0.003, -0.009, 6.99], [-2.556, 3.605, 6.986], [-3.838, 4.503, 7.019], [-1.282, 4.507, 7.017], [1.27, 4.493, 7.028], [-1.282, 5.412, 8.29], [1.275, 1.809, 8.29], [-1.288, 1.781, 8.3], [-0.016, 2.662, 8.32], [-2.558, 6.29, 8.318], [-2.556, 2.663, 8.331], [0.01, 0.134, 9.379], [-2.56, 3.736, 9.388], [-0.028, 3.707, 9.398], [-3.829, 4.455, 9.519], [-1.285, 4.46, 9.55], [1.261, 4.415, 9.617], [-1.215, 4.925, 11.611], [-1.136, 2.228, 11.62], [-3.827, 3.928, 11.694], [1.326, 3.083, 11.699], [-2.483, 5.791, 13.847], [0.022, 3.95, 13.849], [-2.498, 3.058, 13.864], [0.041, 1.26, 13.905], [1.317, 3.052, 16.106], [-1.238, 4.858, 16.106], [-3.78, 3.962, 16.126], [-1.25, 2.14, 16.121], [0.036, 1.239, 18.364], [-2.518, 3.045, 18.366], [-2.506, 5.763, 18.346], [0.024, 3.939, 18.349]]}, "structure_relaxed_in_r2scan": {"lattice_angstrom": [[2.555, 3.613, 0.0], [-5.11, 3.613, 0.0], [-0.036, -0.053, 34.315]], "species": ["Mg", "Mg", "Pd", "Pd", "Mg", "Pd", "Pd", "Mg", "N", "N", "N", "B", "B", "B", "N", "N", "N", "B", "B", "B", "N", "N", "N", "B", "B", "B", "N", "N", "B", "B", "N", "B", "B", "N", "B", "N", "N", "B", "N", "N", "N", "B", "B", "B", "N", "N", "N", "B", "B", "B", "N", "N", "N", "B", "B", "B", "N", "N", "N", "B", "B", "B", "N", "N", "N", "B", "B", "B", "N", "N", "N", "B", "B", "B", "B", "B", "B", "N", "N", "N", "B", "N", "B", "N", "B", "N", "B", "B", "B", "N", "N", "N", "B", "B", "B", "N", "N", "N", "B", "B", "B", "N", "N", "N", "Mg", "Pd", "Pd", "Mg", "Pd", "Pd", "Mg", "Mg", "Mg", "Mg", "Pd", "Pd", "Mg", "Mg", "Pd", "Pd"], "cartesian_positions_angstrom": [[1.308, 3.119, -13.825], [-1.222, 4.915, -13.764], [-1.247, 2.198, -13.774], [-3.79, 4.032, -13.774], [0.032, 1.312, -11.627], [-2.596, 5.77, -11.617], [0.161, 4.084, -11.473], [-2.505, 3.157, -11.559], [-0.007, 2.636, -9.608], [-2.567, 2.697, -9.517], [-2.534, 6.308, -9.495], [1.315, 1.939, -9.448], [-1.325, 1.866, -9.513], [-1.273, 5.556, -9.413], [-1.268, 4.494, -8.323], [-3.825, 4.521, -8.31], [1.266, 4.501, -8.316], [-2.552, 3.628, -8.312], [-0.0, 3.598, -8.333], [0.002, 0.04, -8.313], [-2.554, 2.716, -7.014], [-0.003, 2.704, -7.028], [-2.547, 6.335, -7.013], [-1.273, 5.43, -7.012], [1.286, 1.821, -7.015], [-1.285, 1.806, -7.019], [-1.276, 4.517, -5.751], [-3.829, 4.521, -5.746], [0.002, 0.006, -5.744], [-2.554, 3.614, -5.744], [1.275, 4.517, -5.743], [-0.001, 3.612, -5.749], [-1.28, 5.419, -4.469], [-2.554, 6.327, -4.469], [1.28, 1.808, -4.468], [-2.561, 2.711, -4.468], [0.001, 2.707, -4.471], [-1.281, 1.811, -4.467], [-1.278, 4.517, -3.194], [-3.832, 4.517, -3.194], [-1.278, 0.903, -3.194], [-2.555, 3.613, -3.194], [-5.11, 3.613, -3.194], [0.0, 3.613, -3.194], [-2.555, 2.71, -1.916], [-2.555, 6.323, -1.916], [0.0, 2.71, -1.916], [-1.278, 5.42, -1.916], [1.278, 1.807, -1.916], [-1.278, 1.807, -1.916], [-1.278, 4.517, -0.639], [-3.832, 4.517, -0.639], [-1.278, 0.903, -0.639], [-2.555, 3.613, -0.639], [0.0, 0.0, -0.639], [0.0, 3.613, -0.639], [-2.555, 2.71, 0.639], [-2.555, 6.323, 0.639], [0.0, 2.71, 0.639], [-1.278, 5.42, 0.639], [-3.832, 5.42, 0.639], [-1.278, 1.807, 0.639], [-1.278, 4.517, 1.916], [-3.832, 4.517, 1.916], [-1.278, 0.903, 1.916], [-2.555, 3.613, 1.916], [-5.11, 3.613, 1.916], [0.0, 3.613, 1.916], [-2.555, 2.71, 3.194], [-2.555, 6.323, 3.194], [0.0, 2.71, 3.194], [-1.278, 5.42, 3.194], [1.278, 1.807, 3.194], [-1.278, 1.807, 3.194], [0.003, 0.001, 4.469], [-2.554, 3.617, 4.466], [0.001, 3.615, 4.469], [-3.831, 4.52, 4.469], [-1.277, 4.518, 4.468], [-1.275, 0.903, 4.472], [1.28, 1.815, 5.743], [-2.55, 6.328, 5.748], [-1.275, 5.422, 5.744], [-0.004, 2.71, 5.748], [-1.28, 1.808, 5.75], [-2.554, 2.714, 5.747], [-0.008, 3.616, 7.022], [0.008, 0.016, 7.016], [-2.555, 3.624, 7.011], [-3.828, 4.532, 7.013], [-1.28, 4.522, 7.013], [1.275, 4.513, 7.029], [-1.276, 5.434, 8.312], [1.279, 1.848, 8.314], [-1.281, 1.793, 8.334], [-0.013, 2.694, 8.316], [-2.548, 6.328, 8.311], [-2.548, 2.689, 8.323], [0.037, 0.133, 9.448], [-2.552, 3.751, 9.413], [-0.048, 3.672, 9.516], [-3.813, 4.502, 9.494], [-1.29, 4.504, 9.518], [1.27, 4.444, 9.61], [-1.23, 4.963, 11.56], [-1.114, 2.276, 11.469], [-3.874, 3.964, 11.618], [1.308, 3.119, 11.63], [-2.52, 5.826, 13.776], [0.021, 3.993, 13.775], [-2.51, 3.095, 13.765], [0.022, 1.299, 13.827], [1.296, 3.082, 16.039], [-1.26, 4.89, 16.035], [-3.803, 3.989, 16.038], [-1.269, 2.177, 16.033], [0.009, 1.262, 18.279], [-2.546, 3.07, 18.283], [-2.535, 5.782, 18.283], [-0.0, 3.97, 18.282]]}}], "run_times": ["structure search with the learned potential PET-MAD (120 atoms): 663 s on 16 vCPUs (AMD EPYC).", "r²SCAN relaxation in our DFT code (120 atoms): 237 s on 16 vCPUs (AMD EPYC).", "r²SCAN single point in our DFT code (120 atoms): 138 s on 16 vCPUs (AMD EPYC)."]}